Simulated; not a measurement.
{"formula": "Y3Ag3SnS8", "space_group": "R-3m", "property": "refractive index and optical absorption", "method": {"name": "r²SCAN by independent particles, moved to HSE06's gap, without excitons, local fields, phonons or spin–orbit coupling", "program": "dft", "known_error": "In our tests on 54 crystals with direct gaps over 1.2 eV, it missed the refractive index measured below the gap by 3% on average, while Abbe numbers were about a quarter too high, and absorption near the edge was often only half the measured."}, "notes": ["The onsets share the error of HSE06's gap. In our tests on 80 compounds of Cu or Ag, HSE06 missed the measured gap by 0.35 eV on average, and was usually too narrow.", "Coordinates of k are in the reciprocal axes of the conventional cell.", "The remaining notes are on the crystal's structure and ground state.", "r²SCAN puts Cu's and Ag's filled d levels too high, so such a compound's gap is typically 0.6 to 1.1 eV too narrow, and can close."], "caution": "Some of these results are doubtful; see the notes after them.", "values": {"refractive_index_at_long_wavelengths": 2.53, "electronic_permittivity": 6.4, "refractive_index_at_589_nm": 2.71, "refractive_index_at_589_nm_by_polarisation": {"across c": 2.75, "along c": 2.63}, "birefringence_at_long_wavelengths": 0.091, "birefringence_at_589_nm": 0.12, "abbe_number": null, "onset_of_direct_absorption_at_1_per_μm_eV": 1.85, "onset_above_band_gap_eV": 0.79, "onset_of_direct_absorption_at_10_per_μm_eV": 3.47, "direct_absorption_at_589_nm_per_μm": 1.7, "efficiency_of_an_ideal_solar_cell_0.5_μm_thick_by_direct_absorption_percent": 12.3}, "structure": {"cell": {"a": 7.89, "c": 18.86}, "sites": [["Ag", "9d", 0.5, 0, 0.5], ["Y", "9e", 0.5, 0, 0], ["Sn", "3a", 0, 0, 0], ["S", "6c", 0, 0, 0.2554], ["S", "18h", 0.1564, 0.8436, 0.0779]], "relaxed_in": "r²SCAN", "starting_structure": "a calculated one from the Alexandria database"}, "ground_state": {"method": "r²SCAN", "program": "dft", "energy_above_hull_meV_per_atom": 43, "magnetic_order": "none"}, "notes_on_the_results": {"notes": ["Every transition is moved up by 0.65 eV, which makes the least direct gap 1.46 eV, as in HSE06. The band gap in HSE06 is 1.05 eV, and without phonons nothing is absorbed between the two.", "The transition across r²SCAN's least direct gap, at the zone-boundary point k = (0, 0, 1.5), is forbidden or nearly so: its Kane energy 2|p|²/m is under 0.01 eV. The first transition at that point whose mean Kane energy is 1 eV or more lies 1.89 eV higher.", "Direct absorption that is under 1 per μm, but can still matter in a thick piece, begins at the least direct gap of 1.46 eV.", "The polarisations' onsets lie close together: their spread, from where one reaches 1 per μm to where all do, is 0.04 eV.", "Up to 8 eV, the mean ε₂, smoothed by 0.1 eV, has peaks of 0.56 at 2.6 eV, 4.9 at 4.0 eV and 11 at 6.8 eV.", "Light of 589 nm lies above the direct gap, so the index there is the real part of a complex one, which we haven't tested and which can change fast with the wavelength. The mean index rises by 0.0625 from 656 to 486 nm, for an Abbe number of 27.3, which doesn't count, since the crystal absorbs at or near those wavelengths.", "Sunlight (AM1.5G) offers 45.5 mA/cm² above the band gap of 1.05 eV, of which a film 500 nm thick on a mirror, with no reflection at its front, absorbs 18.2 by direct transitions. With only the radiative loss of a perfect absorber with that gap, a film's efficiency would be 12.3%. With so indirect a gap a real film also absorbs with a phonon's help, as silicon does, and could be far more efficient."]}, "run_times": {"this_property": ["HSE06 single point with band energies (15 atoms, 50 k-points, bands at 2 k-points): 34 s on 16 vCPUs (AMD EPYC).", "r²SCAN single point with independent-particle optics (15 atoms, 98 k-points, 155 bands, k·p interpolation between the k-points): 72 s on 4 vCPUs (AMD EPYC).", "r²SCAN single point with independent-particle optics (15 atoms, 98 k-points, 1 k-point for the optics, 37 empty bands): 21 s on 4 vCPUs (AMD EPYC).", "Together these used 15 vCPU-minutes."]}}